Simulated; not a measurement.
{"formula": "Ba4Au3", "space_group": "C2/m", "property": "Mössbauer parameters", "of": {"nucleus": "197Au"}, "method": {"name": "r²SCAN", "program": "dft", "known_error": "Those of linear gold(I) were 11 to 38% too small, and those of square-planar gold(III) up to 1.9 mm/s off, most of all where the measured one is near zero."}, "notes": ["Spin–orbit coupling is left out, which can move the gradients at and beside Au. In our tests it moved some heavy elements' by next to nothing, and Bi's in Bi₂Se₃ by over half.", "The line was fitted to shifts from −1.47 to +2.45 mm/s, so one outside that range may be further off."], "caution": "Some of these results are doubtful; see the notes after them.", "values": {"sites": {"Au1": {"isomer_shift_mm_per_s": null, "quadrupole_splitting_mm_per_s": 0.18, "Vzz_1e21_V_per_m2": 1.54, "asymmetry": 0.71, "Vzz_axis": "along b"}, "Au2": {"isomer_shift_mm_per_s": null, "quadrupole_splitting_mm_per_s": 0.15, "Vzz_1e21_V_per_m2": 1.4, "asymmetry": 0.37, "Vzz_axis": "at 72° to its shortest bond (to Ba)"}}}, "structure": {"cell": {"a": 17.268, "b": 4.778, "c": 8.174, "beta": 118.41}, "sites": [["Ba", "4i", 0.131, 0, 0.4592], ["Ba", "4i", 0.3729, 0, 0.0338], ["Au", "2a", 0, 0, 0], ["Au", "4i", 0.2534, 0, 0.2525]], "relaxed_in": "r²SCAN", "starting_structure": "a calculated one from the Alexandria database"}, "ground_state": {"method": "r²SCAN", "program": "dft", "energy_above_hull_meV_per_atom": 23, "magnetic_order": "none"}, "notes_on_the_results": {"notes": ["The parameters are for atoms at rest. Velocities are for the γ ray of 77.3 keV. The splitting has the sign of eQVzz, for the ground level's tabulated quadrupole moment Q of +547 mb (Stone, IAEA, INDC(NDS)-0833, 2021). A site's number counts its element's sites in the structure's order.", "At Au1 the isomer shift comes out as +8.44 mm/s.", "At Au1, a coarser mesh of k-points changes the quadrupole splitting by 0.01 mm/s.", "At Au2 the isomer shift comes out as +8.60 mm/s.", "By Löwdin's projections in the DFT code, Au1's d orbitals hold 9.73 electrons, and dxy + dx²−y² − (dxz + dyz)/2 − dz² is 0.00, with z along the axis of Vzz; Au2's d orbitals hold 9.71 electrons, and dxy + dx²−y² − (dxz + dyz)/2 − dz² is −0.01, with z along the axis of Vzz. These counts move charge from anions to cations, so they compare only between sites with like neighbours, and to about 0.03 electron. A positive imbalance makes Vzz more positive, but uneven p orbitals, which aren't counted, often outweigh it.", "The isomer shift is against a source in Pt, from the density at the nucleus by a straight line that is fitted to the measured shifts of 12 sites. It misses those by nearly a fifth of their range, so the shift isn't given as a value."]}, "run_times": {"this_property": ["r²SCAN single point with electric field gradients (7 atoms, 1,536 k-points): 46 s on 16 vCPUs (Intel Xeon).", "r²SCAN single point with electric field gradients on a coarser k-mesh as a check (7 atoms, 648 k-points): 1.8 min on 4 vCPUs (Intel Xeon).", "r²SCAN single point (7 atoms, 288 k-points): 13 s on 16 vCPUs (AMD EPYC).", "Together these used 23 vCPU-minutes."]}}